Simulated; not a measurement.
{"material": "amorphous SiO₂/largely crystalline HfO₂ with an oxide layer of Be, at 10.9×10¹⁴ cations/cm²", "family": "thinner and thicker dipole layers between amorphous silica and largely crystalline hafnia", "design": {"dopant": "Be", "codopant": null, "share": 50, "cations": 12}, "added_cations_1e14_per_cm2": {"Be": 10.88}, "method": "Learned potentials made this structure. NEP89 quenched the two films, and PET-MAD relaxed them, and then, with every mass set to 25 u, melted the middle of the stack at 5000 K, held it at 3200 K for 4.5 ps, cooled it to 1400 K in 9 ps and then to 100 K, and relaxed it. r²SCAN at 500 eV (PAW, Γ point, dipole correction) then relaxed it for up to 12 steps, towards 0.12 eV/Å. Atoms tagged 0 stayed where the potentials put them, and those tagged 2 moved as one body. The undoped stacks' and crystalline oxides' values were calculated beforehand in the DFT code, with the same PAW files. A threshold shift is the vacuum step of a blank, which is the same stack with a layer of HfO₂, less this stack's. The blank's layer has as many cations as this one. What HSE06 adds to the blank is taken from a blank with eight. No cell was tested for whether bonds still join the silica to the hafnia.", "check_against_measurements": "At this dose the method failed its check. With La, Al and Y, mean shifts from the blank were 0.37 V off, where predicting no shift gives 0.29, though the three came out in the measured order. From the stack with no layer, which wasn't the check's zero, they were 0.20 V off. The measured values were interpolated or scaled from other doses, and the other elements and quantities are unchecked at this one. No measured shift was compared for Be.", "limits": "There is no silicon channel, gate metal or fixed charge, and the layer was put at the interface by hand. The potentials have no explicit long-range electrostatics. PET-MAD's energies favour large dipoles more than r²SCAN's do, so it probably exaggerates differences between layers. The slab's free faces can set its gap. The melt's height is fixed by an assumed volume for each oxide, which the added thickness mostly repeats.", "note": "This is one small glass. Its step scatters from glass to glass by 0.6 to 1.2 V, depending on the layer, so only the mean of many is a prediction. A state's shares are as the DFT code divides it among the atoms, and another division would give other shares.", "zero_of_the_shifts": "The blank only adds HfO₂ to HfO₂, which should shift nothing, yet its vacuum step lies 0.41 ± 0.05 V from that of the stack with no layer, for an unknown cause. So the zero of these shifts is unsure by about that much, and those from the blank were mostly more negative than the measured ones. This layer's mean shift is negative from the blank and positive from the stack with no layer, so the calculation doesn't show which way it moves a threshold.", "threshold_shift_of_all_cells_V": {"mean": -0.054, "standard_error": 0.084, "cells": 128, "mean_from_the_stack_with_no_layer": 0.356}, "r2SCAN": {"vacuum_step_hafnia_less_silica_eV": -2.023, "slab_gap_eV": 4.099, "highest_filled_state_shares": {"Si": 0.01, "O": 0.93, "Hf": 0.03, "Be": 0.03}, "lowest_empty_state_shares": {"Si": 0.0, "O": 0.4, "Hf": 0.6, "Be": 0.0}, "threshold_shift_V": 0.708, "largest_force_left_eV_per_angstrom": 0.11, "dopants": {"Be": {"effective_coordination_number": 3.37, "oxygen_bond_angstrom": 1.597, "share_of_its_oxygens_on_Si": 0.35, "share_of_its_oxygens_on_Hf": 0.84}}, "Si_O_Si_bridges": 42, "oxygens_on_one_Si": 12, "O_O_bonds": 0}, "structure_from_the_learned_potentials": {"cell_angstrom": [10.5, 10.5, 28.0], "elements": "Si Si Si Si O Si O O O O O O O O Si O Si O O O O Si Si O Si O Si Si O Si O Si O O Si O O Si Si O Si O O O Si O Si O O O O O O O O Si O O O Si O O O O O O Si O O O Si O O O O Hf Hf Hf O O Hf O Hf O Hf O O Hf O O Hf Hf O O Hf Hf O O Hf Hf O O O O Hf O O Hf O Hf O O Hf O O O O O O O Hf O O O O Hf Hf O O O O O Hf Hf O O O O O O O O Hf Hf Be Be Be O Be Be O O O O O Be O O Be O Be Be Be O O Be Be O", "tags": "101101010100101010011001100100000010100100011100110111110010110101011110122222222111122111122121111111221112212121212212111211212211122212122222111111111111111111111111", "positions_angstrom": [[6.795, 8.68, 13.398], [0.029, 0.477, 6.221], [4.092, 0.421, 11.623], [2.211, 2.082, 10.014], [0.359, 4.674, 5.582], [6.352, 2.384, 11.679], [9.82, 3.483, 7.604], [7.409, 1.203, 11.387], [0.684, 6.24, 7.792], [6.996, 9.089, 11.839], [0.181, 1.954, 5.57], [3.672, 9.9, 7.873], [0.147, 7.422, 10.101], [10.15, 7.222, 5.593], [4.683, 3.789, 9.523], [7.643, 7.976, 5.671], [10.357, 6.108, 9.175], [6.54, 6.491, 7.469], [8.519, 3.264, 5.301], [4.709, 10.193, 10.309], [1.19, 8.941, 12.112], [5.299, 6.483, 8.481], [2.772, 0.63, 7.272], [0.227, 2.82, 14.849], [8.01, 10.23, 11.201], [7.267, 3.893, 7.523], [9.726, 9.904, 8.742], [10.238, 3.621, 10.771], [4.418, 3.445, 7.972], [9.18, 8.419, 6.097], [9.658, 9.838, 5.422], [4.358, 3.107, 6.402], [4.987, 6.878, 5.39], [2.139, 1.494, 8.5], [0.394, 4.059, 13.873], [1.559, 10.446, 6.43], [5.59, 7.565, 13.604], [0.732, 6.16, 6.162], [6.57, 6.749, 5.88], [5.144, 7.974, 9.096], [3.713, 6.039, 6.053], [9.44, 8.628, 7.716], [3.912, 6.239, 7.657], [5.872, 2.966, 10.226], [4.028, 9.125, 9.283], [2.696, 7.771, 13.76], [8.556, 4.02, 8.478], [9.779, 0.637, 7.666], [3.842, 9.866, 12.844], [3.867, 6.069, 15.068], [2.232, 6.563, 5.66], [0.694, 2.387, 10.426], [5.222, 5.335, 9.625], [9.38, 10.121, 12.004], [8.797, 3.375, 9.99], [1.161, 8.645, 10.507], [7.074, 5.351, 5.23], [8.817, 5.601, 8.801], [6.863, 3.478, 12.719], [9.993, 3.36, 5.993], [0.434, 4.932, 10.128], [2.663, 0.981, 11.118], [3.708, 4.437, 5.705], [0.566, 9.868, 9.614], [3.584, 1.677, 6.313], [10.264, 3.798, 12.394], [7.146, 3.866, 5.899], [3.237, 3.36, 10.174], [2.694, 8.466, 9.976], [8.378, 9.981, 9.642], [4.19, 7.523, 14.453], [5.812, 2.971, 5.668], [0.598, 0.265, 19.026], [0.667, 6.603, 22.717], [7.671, 6.602, 22.71], [4.17, 10.484, 21.239], [5.92, 2.648, 22.34], [7.67, 10.486, 21.241], [5.92, 4.119, 20.947], [9.422, 6.647, 20.754], [9.419, 2.648, 22.346], [5.794, 0.15, 17.075], [3.909, 9.678, 17.365], [5.943, 2.854, 17.205], [1.331, 6.678, 14.917], [5.921, 6.646, 20.754], [9.42, 4.119, 20.956], [4.282, 4.062, 17.37], [6.211, 9.999, 14.211], [4.434, 7.852, 18.085], [10.236, 9.716, 13.698], [7.67, 5.233, 21.237], [7.666, 3.796, 22.767], [0.753, 5.658, 19.064], [0.67, 5.235, 21.242], [7.634, 4.03, 17.348], [4.154, 2.622, 18.813], [8.234, 8.387, 14.084], [7.35, 0.446, 15.656], [2.231, 1.877, 18.6], [7.68, 2.673, 18.966], [4.099, 3.542, 15.365], [2.416, 1.399, 20.757], [2.419, 9.372, 20.956], [9.328, 1.56, 18.692], [9.978, 8.468, 18.303], [2.224, 3.74, 17.582], [0.668, 10.486, 21.243], [5.922, 1.396, 20.757], [5.999, 6.724, 18.651], [2.416, 6.65, 20.759], [3.978, 0.95, 14.919], [4.17, 5.234, 21.238], [4.198, 0.135, 19.118], [4.172, 6.6, 22.712], [1.927, 4.722, 13.98], [9.419, 9.37, 20.951], [4.171, 3.793, 22.765], [4.217, 8.862, 15.417], [5.921, 9.368, 20.95], [5.915, 1.454, 18.657], [7.879, 0.048, 19.003], [7.696, 5.379, 19.061], [0.669, 1.353, 22.718], [7.872, 4.287, 15.281], [9.337, 6.541, 18.385], [2.42, 2.648, 22.343], [9.653, 4.606, 17.445], [7.668, 9.044, 22.767], [0.667, 9.046, 22.768], [8.756, 1.901, 16.699], [8.301, 9.375, 16.524], [2.489, 6.822, 18.575], [2.418, 7.898, 22.344], [4.17, 9.043, 22.766], [0.67, 3.796, 22.77], [2.132, 8.768, 18.165], [7.67, 1.353, 22.716], [4.066, 5.49, 19.018], [4.169, 1.351, 22.712], [2.42, 4.12, 20.954], [9.419, 1.399, 20.76], [5.92, 7.896, 22.34], [9.419, 7.897, 22.34], [3.364, 4.652, 14.642], [9.652, 1.919, 15.368], [4.854, 2.209, 14.988], [7.568, 7.87, 18.582], [7.078, 3.39, 14.231], [0.716, 9.336, 18.393], [1.607, 10.351, 14.252], [2.45, 0.702, 16.914], [6.411, 2.1, 14.841], [5.96, 5.354, 17.195], [5.0, 1.606, 12.224], [4.592, 10.174, 14.294], [9.157, 0.665, 14.59], [1.788, 6.439, 16.763], [0.645, 4.215, 18.082], [10.182, 5.434, 14.487], [8.918, 5.446, 15.42], [8.37, 9.143, 18.115], [2.495, 0.659, 15.278], [0.423, 2.801, 18.849], [8.739, 6.692, 16.36], [2.378, 9.284, 13.164], [8.818, 8.112, 15.627], [0.019, 8.161, 15.005]]}, "structure_after_r2SCAN": {"cell_angstrom": [10.5, 10.5, 28.0], "elements": "Si Si Si Si O Si O O O O O O O O Si O Si O O O O Si Si O Si O Si Si O Si O Si O O Si O O Si Si O Si O O O Si O Si O O O O O O O O Si O O O Si O O O O O O Si O O O Si O O O O Hf Hf Hf O O Hf O Hf O Hf O O Hf O O Hf Hf O O Hf Hf O O Hf Hf O O O O Hf O O Hf O Hf O O Hf O O O O O O O Hf O O O O Hf Hf O O O O O Hf Hf O O O O O O O O Hf Hf Be Be Be O Be Be O O O O O Be O O Be O Be Be Be O O Be Be O", "tags": "101101010100101010011001100100000010100100011100110111110010110101011110122222222111122111122121111111221112212121212212111211212211122212122222111111111111111111111111", "positions_angstrom": [[6.759, 8.434, 13.188], [0.029, 0.477, 6.221], [4.021, 0.356, 11.601], [2.188, 2.078, 10.007], [0.359, 4.674, 5.582], [6.274, 2.28, 11.647], [9.82, 3.483, 7.604], [7.318, 1.078, 11.397], [0.684, 6.24, 7.792], [6.958, 8.92, 11.657], [0.181, 1.954, 5.57], [3.672, 9.9, 7.873], [0.131, 7.39, 10.068], [10.15, 7.222, 5.593], [4.656, 3.777, 9.52], [7.643, 7.976, 5.671], [10.355, 6.071, 9.166], [6.54, 6.491, 7.469], [8.519, 3.264, 5.301], [4.676, 10.198, 10.278], [1.152, 8.83, 12.033], [5.299, 6.483, 8.481], [2.772, 0.63, 7.272], [0.209, 2.503, 14.739], [7.951, 10.13, 11.132], [7.267, 3.893, 7.523], [9.726, 9.904, 8.742], [10.178, 3.552, 10.738], [4.418, 3.445, 7.972], [9.18, 8.419, 6.097], [9.658, 9.838, 5.422], [4.358, 3.107, 6.402], [4.987, 6.878, 5.39], [2.139, 1.494, 8.5], [0.356, 3.774, 13.798], [1.559, 10.446, 6.43], [5.548, 7.323, 13.325], [0.732, 6.16, 6.162], [6.57, 6.749, 5.88], [5.154, 7.971, 9.097], [3.713, 6.039, 6.053], [9.44, 8.628, 7.716], [3.912, 6.239, 7.657], [5.797, 2.872, 10.205], [4.026, 9.11, 9.259], [2.662, 7.532, 13.535], [8.556, 4.02, 8.478], [9.779, 0.637, 7.666], [3.776, 9.709, 12.734], [3.854, 5.765, 14.743], [2.232, 6.563, 5.66], [0.657, 2.35, 10.365], [5.227, 5.313, 9.616], [9.318, 9.972, 11.93], [8.74, 3.332, 9.962], [1.16, 8.593, 10.431], [7.074, 5.351, 5.23], [8.817, 5.601, 8.801], [6.79, 3.392, 12.656], [9.993, 3.36, 5.993], [0.376, 4.895, 10.158], [2.609, 0.969, 11.119], [3.708, 4.437, 5.705], [0.569, 9.852, 9.597], [3.584, 1.677, 6.313], [10.138, 3.613, 12.358], [7.146, 3.866, 5.899], [3.198, 3.369, 10.171], [2.693, 8.424, 9.921], [8.348, 10.003, 9.574], [4.163, 7.235, 14.187], [5.812, 2.971, 5.668], [0.446, -0.061, 18.812], [0.493, 6.25, 22.511], [7.496, 6.249, 22.504], [3.996, 10.131, 21.033], [5.745, 2.295, 22.134], [7.495, 10.133, 21.035], [5.745, 3.766, 20.741], [9.248, 6.294, 20.548], [9.244, 2.295, 22.14], [5.703, -0.176, 16.898], [3.792, 9.364, 17.148], [5.752, 2.522, 17.022], [1.336, 6.386, 14.716], [5.747, 6.293, 20.548], [9.246, 3.766, 20.75], [4.086, 3.734, 17.174], [6.159, 9.722, 14.039], [4.282, 7.552, 17.929], [10.191, 9.442, 13.578], [7.496, 4.88, 21.031], [7.491, 3.443, 22.561], [0.596, 5.331, 18.836], [0.496, 4.882, 21.036], [7.427, 3.687, 17.168], [3.967, 2.294, 18.624], [8.19, 8.126, 13.891], [7.276, 0.15, 15.486], [2.046, 1.564, 18.413], [7.518, 2.322, 18.779], [4.003, 3.235, 15.153], [2.242, 1.046, 20.551], [2.244, 9.019, 20.75], [9.166, 1.211, 18.494], [9.844, 8.143, 18.159], [2.042, 3.399, 17.375], [0.493, 10.133, 21.036], [5.747, 1.043, 20.551], [5.833, 6.392, 18.446], [2.242, 6.297, 20.553], [3.948, 0.631, 14.869], [3.995, 4.881, 21.032], [4.053, -0.211, 18.916], [3.997, 6.248, 22.506], [1.891, 4.419, 13.761], [9.244, 9.017, 20.745], [3.996, 3.44, 22.559], [4.196, 8.521, 15.226], [5.746, 9.015, 20.744], [5.74, 1.122, 18.464], [7.719, -0.304, 18.82], [7.534, 5.034, 18.856], [0.495, 1.0, 22.511], [7.843, 3.994, 15.19], [9.174, 6.242, 18.211], [2.245, 2.295, 22.136], [9.519, 4.342, 17.15], [7.494, 8.691, 22.561], [0.492, 8.693, 22.562], [8.642, 1.623, 16.533], [8.218, 9.071, 16.35], [2.349, 6.529, 18.382], [2.244, 7.545, 22.138], [3.996, 8.69, 22.56], [0.496, 3.443, 22.564], [1.981, 8.456, 17.907], [7.496, 1.0, 22.51], [3.901, 5.163, 18.82], [3.994, 0.998, 22.505], [2.245, 3.767, 20.747], [9.245, 1.046, 20.554], [5.746, 7.543, 22.134], [9.244, 7.544, 22.134], [3.337, 4.352, 14.374], [9.578, 1.64, 15.227], [4.807, 1.918, 14.819], [7.399, 7.544, 18.389], [7.034, 3.173, 14.136], [0.573, 9.022, 18.157], [1.56, 10.086, 14.177], [2.319, 0.407, 16.76], [6.374, 1.84, 14.69], [5.777, 5.02, 16.997], [4.922, 1.527, 12.245], [4.549, 9.884, 14.173], [9.109, 0.38, 14.477], [1.859, 6.061, 16.537], [0.483, 3.904, 17.855], [10.204, 5.115, 14.502], [9.029, 5.032, 15.57], [8.208, 8.818, 17.93], [2.428, 0.418, 15.158], [0.219, 2.505, 18.644], [8.661, 6.43, 16.218], [2.332, 9.093, 13.076], [8.754, 7.802, 15.444], [-0.014, 7.838, 14.843]]}, "run_times": ["melt and quench of 2 cells with the learned potential PET-MAD, 64 runs (168 atoms): 2,757 to 4,748 s each on 4 vCPUs (AMD EPYC, Intel Xeon).", "r²SCAN relaxation, 128 runs (168 atoms): 110 to 756 s each on 16 vCPUs (AMD EPYC, Intel Xeon).", "HSE06 single point, 4 runs (168 atoms): 396 to 638 s each on 16 vCPUs (AMD EPYC, Intel Xeon)."]}